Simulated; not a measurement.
{"formula": "K2CeThTe4", "space_group": "P2/m", "property": "relaxed structure and formation energy", "method": {"name": "r²SCAN+rVV10", "program": "our DFT code"}, "notes": ["A learned potential took the relaxation's first steps, and DFT finished it. No distortion of lower symmetry was looked for, except any that an order of spins or orbitals brings, so the crystal may be unstable against one.", "In our tests the cohesive energies of Th to Cm missed by up to 1 eV per atom.", "The states at the Fermi level are averaged over about 0.1 eV.", "A label such as K1 counts that element's sites, in the structure's order.", "The formation energy is relative to bcc K, fcc Ce, fcc Th and trigonal Te.", "Our list of phases has no other structure of this formula, so none was compared.", "r²SCAN leaves the 4f electron of trivalent Ce at the Fermi level, which can make an insulator a metal. A partly filled 4f shell has several states in r²SCAN, and a calculation can end in one that is up to 0.1 eV per atom above the lowest.", "Thorium has no stable isotope, so this crystal is radioactive.", "r²SCAN+rVV10 can give a metal moments that are too large, or that the real one lacks, and can choose the wrong order.", "The moment on Ce is the spin alone, without the orbital moment, which opposes the spin and is usually larger."], "caution": "Some of these results are doubtful; see the notes after them.", "values": {"formation_energy_eV_per_atom": -1.519, "energy_above_hull_meV_per_atom": 25, "cohesive_energy_eV_per_atom": 4.34, "band_gap_eV": 0.0, "states_at_fermi_level_per_eV_per_atom": 0.7, "unenhanced_sommerfeld_coefficient_mJ_per_K2_per_mol_of_atoms": 1.64, "density_g_per_cm3": 5.42, "volume_Å3_per_atom": 36.82, "magnetic_order": "antiferromagnetic", "kind_of_order_is_decided_in_this_method": false, "net_moment_μB_per_formula_unit": 0.0, "formation_energy_with_spin_orbit_eV_per_atom": -1.513, "band_gap_with_spin_orbit_eV": 0.0, "states_at_fermi_level_with_spin_orbit_per_eV_per_atom": 0.69, "dimensions_of_bonding": 3, "is_polar": false, "nearest_neighbours_Å": {"Th–Te": 3.16, "Ce–Te": 3.22, "K–Te": 3.45}, "neighbours": {"K1": "6 Te (4 at 3.49 and 2 at 3.51 Å) [KTe₆ octahedron, angles 81 to 99°]", "K2": "6 Te (2 at 3.45 and 4 at 3.46 Å) [KTe₆ octahedron, angles 81 to 99°]", "Ce": "6 Te (4 at 3.22 and 2 at 3.23 Å) [CeTe₆ octahedron]", "Th": "6 Te (2 at 3.16 and 4 at 3.18 Å) [ThTe₆ octahedron]", "Te1": "1 Th at 3.16 Å, 2 Ce at 3.22 Å and 3 K (2 at 3.46 and 1 at 3.51 Å)", "Te2": "2 Th at 3.18 Å, 1 Ce at 3.23 Å and 3 K (1 at 3.45 and 2 at 3.49 Å)"}, "lowest_mixture_of_other_formulas": [{"formula": "KCeTe2", "space_group": "R-3m", "share_of_atoms": 0.5, "formation_energy_eV_per_atom": -1.666, "structure_is_by_analogy": true}, {"formula": "K2ThTe3", "space_group": "C2/m", "share_of_atoms": 0.375, "formation_energy_eV_per_atom": -1.471, "structure_is_by_analogy": true}, {"formula": "ThTe", "space_group": "Pm-3m", "share_of_atoms": 0.125, "formation_energy_eV_per_atom": -1.277, "structure_is_from": "the Materials Project"}], "energy_above_that_mixture_meV_per_atom": 25}, "structure": {"cell": {"a": 7.923, "b": 4.551, "c": 8.576, "beta": 107.74}, "sites": [["K", "1a", 0, 0, 0], ["K", "1e", 0.5, 0.5, 0], ["Ce", "1f", 0, 0.5, 0.5], ["Th", "1g", 0.5, 0, 0.5], ["Te", "2m", 0.2464, 0, 0.7222], ["Te", "2n", 0.2638, 0.5, 0.2781]], "relaxed_in": "r²SCAN+rVV10", "before_relaxation": {"source": "a calculated one from the Alexandria database", "space_group": "P2/m", "cell": {"a": 7.929, "b": 4.566, "c": 8.747, "beta": 107.46}, "sites": [["K", "1a", 0, 0, 0], ["K", "1e", 0.5, 0.5, 0], ["Ce", "1f", 0, 0.5, 0.5], ["Th", "1g", 0.5, 0, 0.5], ["Te", "2m", 0.2439, 0, 0.7176], ["Te", "2n", 0.265, 0.5, 0.2826]]}}, "notes_on_the_results": {"notes": ["The values with spin–orbit coupling rest on a further run, with no atom moved and the spins started along c. All the others leave it out. In our tests on ThN and ThTe, the coupling raised the formation energy by 0.01 eV per atom in our DFT code, but by 0.06 and 0.03 in VASP. The coupling's change in the states at the Fermi level is only rough, above all near a band's edge, since its tetrahedra aren't corrected for the bands' curvature.", "The hull is built from a list of measured and predicted phases of these elements, in the same method. Most of those were relaxed by a learned potential and then loosely by DFT, which in a few left the potential's cell as it was. Where a further search of such a phase's structure and magnetic order ended lower and lowers the hull, that result counts.", "Through its 6 Te, Ce shares edges with 2 Ce and 4 Th. Through its 6 Te, Th shares edges with 4 Ce and 2 Th. That count leaves out K.", "The magnetic order is undecided, since the lowest states are too close to rank with confidence."], "on_the_method": {"known_error": "On compounds with a large volume per atom in our tests, it missed measured formation enthalpies by 0.06 eV per atom and volumes by 1.7% on average. Its competing phases and elements may have used any of our builds. Put on one zero, their energies agreed within 0.13 meV per atom in nine of ten, but about one magnetic run in fifty ended in another state."}}, "run_times": {"relaxation_and_ground_state": ["The learned potential PET-MAD, first guess at the structure, which DFT may not use (8 atoms): 13 s on 4 vCPUs (AMD EPYC).", "Our DFT code, r²SCAN+rVV10 single point (8 atoms, 32 k-points, spin-polarised): 2.0 min on 4 vCPUs (Intel Xeon).", "Our DFT code, r²SCAN+rVV10 single point, 15 runs (spin-polarised, light settings): from 27 s (8 atoms, 120 k-points) to 3.0 min (32 atoms, 32 k-points) on 16 vCPUs (Intel Xeon), summing to 17 min.", "Our DFT code, r²SCAN+rVV10 relaxation, 4 runs (spin-polarised): from 4.6 min (8 atoms, 300 k-points, 4 steps) to 8.7 min (16 atoms, 160 k-points, 2 steps) on 16 vCPUs (Intel Xeon), summing to 27 min.", "Our DFT code, r²SCAN+rVV10 single point (8 atoms, 120 k-points, light settings): 21 s on 4 vCPUs (Intel Xeon).", "Our DFT code, r²SCAN+rVV10 single point with band energies (16 atoms, 160 k-points, bands at 146 k-points, spin-polarised): 4.7 min on 16 vCPUs (Intel Xeon).", "Our DFT code, r²SCAN+rVV10 single point with density of states (16 atoms, 40 k-points, 320-point k-mesh for the density of states, spin-polarised): 2.3 min on 16 vCPUs (Intel Xeon).", "Our DFT code, r²SCAN+rVV10+SOC single point with density of states (16 atoms, 40 k-points, 320-point k-mesh for the density of states): 37 min on 16 vCPUs (Intel Xeon).", "Together these used 24 vCPU-hours."]}}